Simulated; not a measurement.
{"formula": "Zn3PCl3", "space_group": "Pm", "property": "relaxed structure and formation energy", "method": {"name": "r²SCAN+rVV10", "program": "dft"}, "notes": ["A learned potential took the relaxation's first steps, and DFT finished it. No distortion of lower symmetry was looked for, except any that an order of spins or orbitals brings, so the crystal may be unstable against one.", "The hull is built from a list of measured and predicted phases of these elements, in the same method. Most of those were relaxed by a learned potential and then loosely by DFT, which in a few left the potential's cell as it was.", "A label such as Zn1 counts that element's sites, in the structure's order.", "The formation energy is relative to hcp Zn, black P (measured enthalpies usually start from red P or else from white P, which lies higher) and Cl₂ molecules.", "The gap in r²SCAN+rVV10 is typically 20 to 30% too narrow, by our tests."], "caution": "Some of these results are doubtful; see the notes after them.", "values": {"formation_energy_eV_per_atom": -1.003, "energy_above_hull_meV_per_atom": 3, "cohesive_energy_eV_per_atom": 2.79, "band_gap_eV": 2.08, "gap_is_direct": true, "least_direct_gap_eV": 2.08, "density_g_per_cm3": 3.37, "volume_Å3_per_atom": 23.5, "magnetic_order": "none", "dimensions_of_bonding": 3, "is_polar": true, "nearest_neighbours_Å": {"Zn–P": 2.25, "Zn–Cl": 2.29}, "neighbours": {"Zn1 and Zn2": "1 P at 2.26 Å and 3 Cl at 2.29 to 2.44 Å [ZnPCl₃ tetrahedron, angles 102 to 123°]", "Zn3": "2 P at 2.25 Å and 2 Cl at 2.42 and 2.47 Å [ZnP₂Cl₂ tetrahedron, angles 98 to 121°]", "P": "4 Zn (2 at 2.25 and 2 at 2.26 Å)", "Cl1": "2 Zn at 2.29 and 2.30 Å (106° apart)", "Cl2": "3 Zn (1 at 2.42 and 2 at 2.43 Å)", "Cl3": "3 Zn (2 at 2.44 and 1 at 2.47 Å)"}, "shortest_distances_of_other_pairs_Å": {"Zn–Zn": 3.53}, "lowest_mixture_of_other_formulas": [{"formula": "ZnCl2", "space_group": "P4_2/nmc", "share_of_atoms": 0.643, "formation_energy_eV_per_atom": -1.424, "structure_is_from": "the Materials Project"}, {"formula": "Zn3P2", "space_group": "P4_2/nmc", "share_of_atoms": 0.357, "formation_energy_eV_per_atom": -0.256, "structure_is_from": "the Materials Project"}], "energy_above_that_mixture_meV_per_atom": 3}, "structure": {"cell": {"a": 6.364, "b": 3.927, "c": 6.586, "beta": 88.13}, "sites": [["Zn", "1a", 0, 0, 0], ["Zn", "1a", 0.5054, 0, 0.7334], ["Zn", "1b", 0.0517, 0.5, 0.5551], ["P", "1a", 0.155, 0, 0.6868], ["Cl", "1a", 0.6425, 0, 0.0517], ["Cl", "1b", 0.1031, 0.5, 0.1896], ["Cl", "1b", 0.6628, 0.5, 0.5694]], "relaxed_in": "r²SCAN+rVV10", "before_relaxation": {"source": "a calculated one, made by putting other elements into a structure from the Materials Project or the Crystallography Open Database and relaxing it with the learned potential PET-OMat", "space_group": "Pm", "cell": {"a": 6.526, "b": 4.003, "c": 6.796, "beta": 90.28}, "sites": [["Zn", "1a", 0, 0, 0], ["Zn", "1a", 0.4928, 0, 0.728], ["Zn", "1b", 0.0387, 0.5, 0.5631], ["P", "1a", 0.1431, 0, 0.6929], ["Cl", "1a", 0.6462, 0, 0.0357], ["Cl", "1b", 0.0876, 0.5, 0.1986], ["Cl", "1b", 0.6491, 0.5, 0.5702]]}}, "notes_on_the_results": {"notes": ["Through their 1 P and 3 Cl, Zn1 and Zn2 each share corners with 8 Zn (Zn–P/Cl–Zn 103 to 119°). Through its 2 P and 2 Cl, Zn3 shares corners with 10 Zn (Zn–P/Cl–Zn 103 to 121°).", "Learned potentials relaxed some other structures of this formula and put them higher, and DFT didn't calculate them, so one may still be lower. The nearest is in space group P-3m1, and is estimated to lie about 40 meV per atom higher.", "The relaxed crystal is itself among the listed phases, one built by analogy with a form of Zn₃PBr₃.", "No moments survive from a start with parallel spins.", "The band gap is direct, at Γ."], "on_the_method": {"known_error": "On compounds with a large volume per atom in our tests, it missed measured formation enthalpies by 0.06 eV per atom and volumes by 1.7% on average. Its competing phases and elements may have used any of our builds. Put on one zero, their energies agreed within 0.13 meV per atom in nine of ten, but about one magnetic run in fifty ended in another state."}}, "run_times": {"relaxation_and_ground_state": ["r²SCAN+rVV10 single point, 2 runs (7 atoms): 20 s (54 k-points, spin-polarised) and 24 s (224 k-points) on 4 vCPUs (Intel Xeon).", "r²SCAN+rVV10 relaxation (7 atoms, 54 k-points, 5 steps): 20 s on 4 vCPUs (Intel Xeon).", "r²SCAN+rVV10 single point with band energies, 2 runs (7 atoms, 54 k-points): 13 s (bands at 5 k-points) and 23 s (bands at 117 k-points) on 4 vCPUs (Intel Xeon).", "Together these used 6.7 vCPU-minutes."]}}